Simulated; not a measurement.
{"formula": "TiSn2Se6", "space_group": "C2/m", "property": "Mössbauer parameters", "of": {"nucleus": "119Sn"}, "method": {"name": "r²SCAN+rVV10", "program": "dft", "known_error": "In our tests its isomer shifts missed 27 measured ones by 0.12 mm/s on average, and its splittings were typically a quarter off, and too large for tin(II)."}, "notes": ["The parameters are for atoms at rest. Velocities are for the γ ray of 23.87 keV. The splitting has the sign of eQVzz, for the excited level's tabulated quadrupole moment Q of −132 mb (Stone, IAEA, INDC(NDS)-0833, 2021).", "The isomer shift is against CaSnO₃ or SnO₂, from the density at the nucleus by a straight line that is fitted to the measured shifts of 27 sites. How well it ranks similar crystals hasn't been tested.", "Spin–orbit coupling is left out, which can move the gradients at and beside Sn. In our tests it moved some heavy elements' by next to nothing, and Bi's in Bi₂Se₃ by over half."], "caution": "The crystal's structure or ground state is in some doubt; see the notes after the results.", "values": {"sites": {"Sn": {"isomer_shift_mm_per_s": 1.36, "quadrupole_splitting_mm_per_s": -0.31, "Vzz_1e21_V_per_m2": 3.7, "asymmetry": 0.19, "Vzz_axis": "towards a neighbouring Se"}}}, "structure": {"cell": {"a": 16.615, "b": 3.737, "c": 7.603, "beta": 103.9}, "sites": [["Ti", "2a", 0, 0, 0], ["Sn", "4i", 0.3343, 0, 0.6704], ["Se", "4i", 0.1618, 0, 0.0748], ["Se", "4i", 0.1647, 0, 0.5826], ["Se", "4i", 0.4969, 0, 0.2339]], "relaxed_in": "r²SCAN+rVV10", "starting_structure": "a calculated one from the Alexandria database"}, "ground_state": {"method": "r²SCAN+rVV10", "program": "dft", "energy_above_hull_meV_per_atom": 53, "magnetic_order": "none"}, "notes_on_the_results": {"notes": ["By Löwdin's projections, Sn's valence shell holds 1.25 s and 2.08 p electrons, of which the p orbital along the axis of Vzz holds 0.69 electrons, and the two across it 0.70 each on average. These counts move charge from anions to cations, so they compare only between sites with like neighbours, and to about 0.03 electron. In our tests an imbalance of under 0.2 electron followed the gradient poorly. In a few test crystals an s electron was worth about +3.6 mm/s of shift, and a p electron −0.4.", "The remaining notes are on the crystal's structure and ground state.", "In r²SCAN+rVV10, a gap as narrow as this crystal's is often half the real one, or less."]}, "run_times": {"this_property": ["r²SCAN+rVV10 single point with electric field gradients (9 atoms, 200 k-points): 8 s on 16 vCPUs (AMD EPYC).", "r²SCAN+rVV10 single point (9 atoms, 200 k-points): 12 s on 16 vCPUs (AMD EPYC).", "Together these used 5.3 vCPU-minutes."]}}